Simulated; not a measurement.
{"formula": "C16H14OS", "space_group": "Pc", "property": "band gap", "method": {"name": "HSE06, without phonons or spin–orbit coupling, but for the values that name the coupling", "program": "dft", "known_error": "In our tests on crystals of molecules or rare-gas atoms, HSE06's gap was 2 to 4.6 eV narrower than our G₀W₀'s and 3.8 narrower than one measured band gap, though 0.3 above one edge of absorption."}, "notes": ["HSE06's band edges were sought on its k-mesh, at points where the ground state's bands lie at or near their edges, and where its own levels pointed to a narrower gap. So a place that symmetry doesn't fix is usually taken from those bands, and is only rough.", "Coordinates of k are in the reciprocal axes of the conventional cell."], "structure": {"cell": {"a": 7.876, "b": 10.598, "c": 7.823, "beta": 111.31}, "sites": [["C", "2a", 0, 0.0202, 0], ["C", "2a", 0.05, 0.3766, 0.6066], ["C", "2a", 0.0631, 0.2544, 0.1853], ["C", "2a", 0.1766, 0.0665, 0.0853], ["C", "2a", 0.2107, 0.1827, 0.1805], ["C", "2a", 0.3399, 0.3294, 0.8329], ["C", "2a", 0.4011, 0.2131, 0.2578], ["C", "2a", 0.4672, 0.3316, 0.3667], ["C", "2a", 0.5043, 0.1231, 0.2184], ["C", "2a", 0.6705, 0.347, 0.4486], ["C", "2a", 0.7593, 0.4402, 0.386], ["C", "2a", 0.776, 0.2698, 0.5918], ["C", "2a", 0.8566, 0.0925, 0.0092], ["C", "2a", 0.8879, 0.2094, 0.0993], ["C", "2a", 0.9464, 0.4557, 0.4647], ["C", "2a", 0.9645, 0.2828, 0.6712], ["H", "2a", 0.0408, 0.2206, 0.7822], ["H", "2a", 0.0863, 0.3449, 0.2542], ["H", "2a", 0.3338, 0.2278, 0.8065], ["H", "2a", 0.2946, 0.3487, 0.9468], ["H", "2a", 0.4062, 0.4126, 0.2787], ["H", "2a", 0.4099, 0.3341, 0.4755], ["H", "2a", 0.4795, 0.3622, 0.8679], ["H", "2a", 0.6508, 0.1222, 0.2589], ["H", "2a", 0.6816, 0.5021, 0.2742], ["H", "2a", 0.7105, 0.1971, 0.644], ["H", "2a", 0.7178, 0.0586, 0.9448], ["H", "2a", 0.7738, 0.2656, 0.102], ["H", "2a", 0.9762, 0.0694, 0.4283], ["H", "2a", 1.0138, 0.4706, 0.9172], ["O", "2a", 0.2332, 0.3983, 0.6737], ["S", "2a", 0.3787, -0.001, 0.0897]], "relaxed_in": "r²SCAN+rVV10", "starting_structure": "a measured one from the Crystallography Open Database"}, "values": {"band_gap_eV": 4.27, "gap_type": "indirect, but nearly direct", "valence_top_at": "Γ", "conduction_bottom_at": "near k = (0.13, 0.5, −0.3)", "least_direct_gap_eV": 4.29, "least_direct_gap_at": "Γ", "band_gap_with_spin_orbit_eV": 4.27}, "ground_state": {"method": "r²SCAN+rVV10", "program": "dft", "energy_above_hull_meV_per_atom": 166, "band_gap_eV": 3.53, "magnetic_order": "none"}, "notes_on_the_results": {"notes": ["Spin–orbit coupling doesn't change the gap in r²SCAN on this structure, and so is taken not to change HSE06's.", "The remaining notes are on the crystal's structure and ground state.", "Its volume ends 7% smaller than in the measured structure from which it began. The calculation leaves out thermal and zero-point expansion."]}, "run_times": {"this_property": ["HSE06 single point with band energies (64 atoms, 12 k-points, bands at 8 k-points): 31 s on 32 vCPUs (Intel Xeon).", "r²SCAN single point, 2 runs (64 atoms): 10 s (20 k-points) and 20 s (60 k-points) on 16 vCPUs (AMD EPYC).", "r²SCAN single point with band energies, 3 runs (64 atoms, 20 k-points): from 13 s (bands at 10 k-points) to 41 s (bands at 60 k-points) on 16 vCPUs, summing to 91 s.", "r²SCAN+SOC single point with band energies (64 atoms, 20 k-points, with a search for the band edges over many further k-points): 2.4 min on 16 vCPUs (AMD EPYC).", "Together these used 86 vCPU-minutes.", "Of these, the runs added for a study of the band edges with spin–orbit coupling (methods run: r²SCAN, r²SCAN+SOC) used 70 vCPU-minutes.", "A calculation may also rest on runs that weren't added for it."]}}